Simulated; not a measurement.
{"formula": "NaZnHP2O7", "space_group": "P-1", "property": "elastic stiffness", "method": {"name": "r²SCAN, from the stresses under strains of about 1% with the atoms relaxed, at 0 K", "program": "dft", "known_error": "In our tests of r²SCAN on semiconductors and insulators without moments, the bulk modulus was typically 6% from the measured one (167 crystals), and the shear modulus 4%, mostly too high (57)."}, "notes": ["The constants are the independent ones, in Voigt's notation, with x along a and y in the plane of a and b.", "The first three moduli are a polycrystal's, as Hill's means of Reuss's and Voigt's bounds, and they give the sound speeds and the Debye temperature. The hydrostatic bulk modulus is a single crystal's, in the limit of zero pressure. The minimum conductivity is Cahill's estimate of what vibrations alone would carry in the same solid fully disordered, at high temperature, and isn't the crystal's.", "An elastically stable crystal can still have unstable vibrations.", "The remaining notes are on the crystal's structure and ground state.", "The gap in r²SCAN is typically 20 to 30% too narrow, by our tests."], "values": {"bulk_modulus_GPa": 65.5, "shear_modulus_GPa": 35.7, "young_modulus_GPa": 90.6, "poisson_ratio": 0.27, "elastically_stable": true, "elastic_constants_GPa": {"C11": 128, "C12": 59.1, "C13": 38.8, "C22": 113, "C23": 26.8, "C33": 112, "C44": 27.9, "C55": 34.7, "C66": 47.3, "C14": -3.1, "C15": 0.1, "C16": 8.0, "C24": 2.2, "C25": 5.2, "C26": -4.6, "C34": -6.8, "C35": 6.6, "C36": 0.5, "C45": 1.4, "C46": 2.7, "C56": -1.8}, "density_g_per_cm3": 3.39, "hydrostatic_bulk_modulus_GPa": 64.2, "bulk_modulus_bounds_GPa": [64.2, 66.9], "shear_modulus_bounds_GPa": [34.2, 37.2], "universal_anisotropy_index": 0.47, "bulk_over_shear_modulus": 1.84, "young_moduli_along_x_y_z_GPa": [88.0, 82.2, 96.5], "linear_compressibilities_along_x_y_z_per_TPa": [3.26, 5.61, 6.7], "longitudinal_sound_speed_km_per_s": 5.78, "transverse_sound_speed_km_per_s": 3.24, "mean_sound_speed_km_per_s": 3.61, "debye_temperature_K": 487, "minimum_lattice_thermal_conductivity_W_per_m_K": 1.4}, "structure": {"cell": {"a": 6.483, "b": 6.523, "c": 6.687, "alpha": 66.48, "beta": 83.99, "gamma": 87.51}, "sites": [["Na", "2i", 0.159, 0.3118, 0.239], ["Zn", "2i", 0.3528, 0.7177, 0.3769], ["H", "2i", 0.2143, 0.5772, 0.7972], ["P", "2i", 0.1412, 0.2615, 0.7196], ["P", "2i", 0.3784, 0.8352, 0.8647], ["O", "2i", 0.0372, 0.7648, 0.3968], ["O", "2i", 0.0903, 0.3829, 0.8708], ["O", "2i", 0.2094, 0.0149, 0.8777], ["O", "2i", 0.2943, 0.7292, 0.7162], ["O", "2i", 0.3303, 0.3648, 0.554], ["O", "2i", 0.3823, 0.6626, 0.0948], ["O", "2i", 0.4207, 0.048, 0.2477]], "relaxed_in": "r²SCAN", "starting_structure": "a measured one from the Crystallography Open Database"}, "ground_state": {"method": "r²SCAN", "program": "dft", "energy_above_hull_meV_per_atom": 0, "magnetic_order": "none"}, "run_times": {"this_property": ["r²SCAN relaxation in a fixed cell for the elastic constants, 13 runs (24 atoms, 80 k-points): from 19 s (5 steps) to 37 s (7 steps) on 16 vCPUs (AMD EPYC), summing to 6.2 min."]}}